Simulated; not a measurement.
{"formula": "Pm7AgCl12", "space_group": "R-3", "property": "core-level shift in X-ray photoemission", "of": {"line": "Cl 2p", "reference": "BiOCl, in space group 129"}, "method": {"name": "r²SCAN without spin–orbit coupling, with a core electron lifted to the Fermi level on one atom in a supercell of 40 atoms, and the valence electrons relaxed (ΔSCF). Our own script subtracts the reference crystal's result", "program": "VASP 6.6.1, with our DFT code and pydefect 0.10.1 for a charged supercell's images", "known_error": "Our only tests on halogens were five lines of Cl, Br and I in semiconductors without moments, whose shifts lay from 0.3 eV below rough measured ones to 1.7 above them."}, "notes": ["The spins were started in the crystal's ferromagnetic order. The reference, BiOCl, is calculated with no moments allowed, so any shift includes what the moments themselves do.", "The reference is counted from its valence band's top, so the shift is higher than it would be from its Fermi level, by up to its gap. The reference's hole is corrected for its periodic images, and that is subtracted with it.", "The sites of Cl are numbered as the structure lists them, and a value without a site is the mean over its atoms.", "A positive shift is a higher binding energy than the reference's. The initial-state part is from the level's depth in the ground state, and the screening part is positive where the hole is screened less well than in the reference. Satellites, vibrations and surfaces are left out.", "The level's depth is from the crystal's own cell, and the screening part from two runs of the supercell with the same settings, with the hole and without. There the hole's atom is a species of its own, and the others may have softer PAW files.", "The reference was calculated at its measured structure.", "The remaining notes are on the crystal's structure and ground state.", "Pm is calculated as trivalent, with its 4f electrons held in the core, so their moment and levels are left out. Its PAW file is pslibrary's, regenerated with an added f projector that was set by agreement with VASP.", "Going by its neighbours Nd and Sm, Pm is probably divalent in salts such as its diiodide, but is held trivalent here. This crystal's salt-forming anions can't take three electrons from each Pm, so it may really hold Pm²⁺, with another gap, volume and energy, or lie above a mixture that does.", "r²SCAN+rVV10 can give a metal moments that are too large, or that the real one lacks, and can choose the wrong order."], "caution": "Some of these results are doubtful; see the notes after them.", "values": {"binding_energy_from_the_fermi_level_eV": 199.22, "binding_energy_shift_eV": 3.72, "initial_state_part_eV": 3.86, "screening_part_eV": -0.14, "binding_energy_from_the_fermi_level_by_site_eV": {"Cl1": 199.3, "Cl2": 199.14}, "binding_energy_shift_by_site_eV": {"Cl1": 3.8, "Cl2": 3.64}, "initial_state_part_by_site_eV": {"Cl1": 3.89, "Cl2": 3.84}, "screening_part_by_site_eV": {"Cl1": -0.09, "Cl2": -0.2}, "counted_from": "the Fermi level", "reference_counted_from": "the valence band's top"}, "structure": {"cell": {"a": 14.974, "c": 8.626}, "sites": [["Pm", "3a", 0, 0, 0], ["Pm", "18f", 0.0442, 0.1738, 0.3039], ["Ag", "3b", 0, 0, 0.5], ["Cl", "18f", 0.0384, 0.591, 0.1612], ["Cl", "18f", 0.049, 0.1921, 0.8532]], "relaxed_in": "r²SCAN+rVV10", "starting_structure": "a guess, made by putting other elements into a known structure and scaling its cell"}, "ground_state": {"method": "r²SCAN+rVV10", "program": "our DFT code", "energy_above_hull_meV_per_atom": 93, "magnetic_order_without_4f_moments": "ferromagnetic", "kind_of_order_is_decided_in_this_method": false}, "notes_on_the_results": {"notes": ["The binding energy is that of Cl 2p3/2, on a scale that puts BiOCl at 195.5 eV from its valence band's top, which we worked out from the spectra of Bhachu et al., 2016. That value is good only to about half an eV.", "A magnetic oxide or halide that has no gap here may be a false metal, whose orbitals can rearrange throughout the supercell once the hole lowers the symmetry, and so make the hole too cheap. A cell of 20 atoms gives the same cost within 0.1 eV, which shows no sign of such a rearrangement. It doesn't tell whether the real crystal has a gap.", "The line of BiOCl is counted from r²SCAN's valence top, which usually lies too high in a salt. A metal has no such error to cancel that, so its energy here may be too low by 1 eV or more.", "The remaining notes are on the crystal's structure and ground state.", "The magnetic order is undecided, since the lowest states are too close to rank with confidence."]}, "run_times": {"this_property": ["Our DFT code, r²SCAN DFPT permittivity and Born charges with their ground state (6 atoms, 72 k-points, further k-points of its own for the field's response): 10 s on 4 vCPUs (AMD EPYC).", "pydefect, image-charge correction: 2 s on 4 vCPUs (AMD EPYC).", "Its runs, timed or not, include those on its reference."]}}